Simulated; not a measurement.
{"formula": "MgHf2Mn", "space_group": "P4/mmm", "property": "relaxed structure and formation energy", "method": {"name": "r²SCAN", "program": "dft", "known_error": "On alloys and other crystals with few anions or none in our tests, it missed measured formation enthalpies by 0.05 eV per atom and volumes by 1.5% on average. Its competing phases and elements may have used any of our builds. Put on one zero, their energies agreed within 0.13 meV per atom in nine of ten, but about one magnetic run in fifty ended in another state."}, "notes": ["A learned potential took the relaxation's first steps, and DFT finished it. No distortion of lower symmetry was looked for, except any that an order of spins or orbitals brings, so the crystal may be unstable against one.", "The values with spin–orbit coupling rest on a further run, with no atom moved. All the others leave it out.", "The hull is built from a list of measured and predicted phases of these elements, in the same method. Most of those were relaxed by a learned potential and then loosely by DFT, which in a few left the potential's cell as it was.", "In our tests the cohesive energies of 22 transition metals missed by 0.4 eV per atom on average, and a compound carries its elements' errors in proportion.", "The states at the Fermi level are averaged over about 0.1 eV.", "Our list of phases has no other structure of this formula, so none was compared."], "structure": {"cell": {"a": 3.204, "c": 7.261}, "sites": [["Mg", "1a", 0, 0, 0], ["Hf", "2h", 0.5, 0.5, 0.2929], ["Mn", "1b", 0, 0, 0.5]], "relaxed_in": "r²SCAN", "before_relaxation": {"source": "a calculated one from the Alexandria database", "space_group": "P4/mmm", "cell": {"a": 3.177, "c": 7.533}, "sites": [["Mg", "1a", 0, 0, 0], ["Hf", "2h", 0.5, 0.5, 0.2978], ["Mn", "1b", 0, 0, 0.5]]}}, "values": {"formation_energy_eV_per_atom": 0.068, "energy_above_hull_meV_per_atom": 144, "cohesive_energy_eV_per_atom": 4.35, "band_gap_eV": 0.0, "states_at_fermi_level_per_eV_per_atom": 0.79, "unenhanced_sommerfeld_coefficient_mJ_per_K2_per_mol_of_atoms": 1.86, "density_g_per_cm3": 9.72, "volume_Å3_per_atom": 18.63, "magnetic_order": "none", "formation_energy_with_spin_orbit_eV_per_atom": 0.062, "band_gap_with_spin_orbit_eV": 0.0, "states_at_fermi_level_with_spin_orbit_per_eV_per_atom": 0.82, "dimensions_of_bonding": 3, "is_polar": false, "nearest_neighbours_Å": {"Hf–Mn": 2.72, "Mg–Hf": 3.11}, "neighbours": {"Mg": "8 Hf at 3.11 Å and 4 Mg at 3.20 Å", "Hf": "4 Mn at 2.72 Å, 5 Hf (1 at 3.01 and 4 at 3.20 Å) and 4 Mg at 3.11 Å", "Mn": "8 Hf at 2.72 Å [cube]"}, "shortest_distances_of_other_pairs_Å": {"Mn–Mn": 3.2, "Mg–Mn": 3.63}, "lowest_mixture_of_other_formulas": [{"formula": "MgHf", "space_group": "P4/nmm", "share_of_atoms": 0.5, "formation_energy_eV_per_atom": -0.007, "structure_is_from": "Alexandria"}, {"formula": "HfMn2", "space_group": "P6_3/mmc", "share_of_atoms": 0.375, "formation_energy_eV_per_atom": -0.192, "structure_is_from": "the Materials Project"}, {"formula": "Hf", "share_of_atoms": 0.125}], "energy_above_that_mixture_meV_per_atom": 144}, "notes_on_the_results": {"notes": ["The formation energy is relative to hcp Mg, hcp Hf and antiferromagnetic δ-Mn (lower in r²SCAN than its usual form).", "This is the lowest state found from 12 collinear starts. With the two compared states relaxed and with the full k-points, this state lies 90 meV per Mn below parallel spins."]}, "run_times": {"relaxation_and_ground_state": ["The learned potential PET-OMat, first guess at the structure, which DFT may not use (4 atoms): 7 s on 4 vCPUs (AMD EPYC).", "r²SCAN single point, 24 runs: from 6 s (4 atoms, 576 k-points, light settings) to 82 s (8 atoms, 576 k-points, spin-polarised) on 4 vCPUs (Intel Xeon), summing to 13 min.", "r²SCAN single point (16 atoms, 144 k-points, spin-polarised, light settings): 24 s on 16 vCPUs (Intel Xeon).", "r²SCAN relaxation, 2 runs (4 atoms): 16 s (486 k-points, 6 steps) and 38 s (432 k-points, spin-polarised, 7 steps) on 4 vCPUs (Intel Xeon).", "r²SCAN relaxation, 4 runs: from 20 s (4 atoms, 2,700 k-points, 6 steps) to 41 s (4 atoms, 2,700 k-points, spin-polarised, 7 steps) on 16 vCPUs (Intel Xeon), summing to 2.1 min.", "r²SCAN single point (4 atoms, 576 k-points, spin-polarised, light settings): 37 s on 4 vCPUs (Intel Xeon).", "r²SCAN single point with band energies (4 atoms, 576 k-points, bands at 270 k-points): 20 s on 4 vCPUs (Intel Xeon).", "r²SCAN single point with density of states (4 atoms, 2,000 k-points): 33 s on 4 vCPUs (Intel Xeon).", "r²SCAN+SOC single point with density of states (4 atoms, 2,000 k-points): 19 s on 16 vCPUs (Intel Xeon).", "Together these used 1.8 vCPU-hours."]}}